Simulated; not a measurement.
{"formula": "AlSbSe3", "space_group": "Cmc2_1", "property": "electronic permittivity and Born charges", "method": {"name": "HSE06 perturbation theory, with the ions held, on the structure from r²SCAN+rVV10", "program": "dft", "known_error": "In our tests of HSE06 on 19 crystals without moments, the electronic permittivity was typically 2% from the measured one, and at worst 35% too low."}, "notes": ["Those differ slightly, which adds to the error of any difference between the runs, and can by itself fail a check.", "The indices and the reflectance, at normal incidence, hold well below the gap and above the vibrations, and the polarisability is by Clausius and Mossotti's relation. A single permittivity is a mean over directions, and the single index and the reflectance follow from the mean electronic permittivity. The principal indices are listed lowest first, and the birefringence is their spread.", "Tensors have x along a and y in the plane of a and b, and a Born tensor is that of the atom at its site's listed position, with a row for each direction of the field. An element's sites are numbered in the structure's order.", "The structure's stability wasn't tested in HSE06.", "The values leave out spin–orbit coupling.", "The remaining notes are on the crystal's structure and ground state.", "The gap in r²SCAN+rVV10 is typically 20 to 30% too narrow, by our tests.", "With spin–orbit coupling a gap in r²SCAN+rVV10 is usually too narrow, so it needn't be nearer the real one than the gap without."], "caution": "The crystal's structure or ground state is in some doubt; see the notes after the results.", "values": {"electronic_permittivity": 8.13, "refractive_index": 2.85, "principal_refractive_indices": [2.565, 2.822, 3.139], "birefringence": 0.574, "reflectance_below_the_gap": 0.231, "electronic_polarisability_Å3_per_formula_unit": 23.2, "electronic_permittivity_tensor": [[9.85, 0, 0], [0, 6.58, 0], [0, 0, 7.96]], "born_charges_e": [{"site": "Al", "mean": 2.28, "tensor": [[2.36, 0, 0], [0, 0.75, -0.17], [0, -1.11, 3.72]]}, {"site": "Sb", "mean": 4.45, "tensor": [[6.6, 0, 0], [0, 2.95, -0.37], [0, 0.03, 3.79]]}, {"site": "Se1", "mean": -2.45, "tensor": [[-3.25, 0, 0], [0, -0.96, -0.77], [0, -0.61, -3.16]]}, {"site": "Se2", "mean": -2.55, "tensor": [[-3.43, 0, 0], [0, -1.85, -0.75], [0, -0.48, -2.37]]}, {"site": "Se3", "mean": -1.72, "tensor": [[-2.28, 0, 0], [0, -0.9, -0.62], [0, -0.68, -1.99]]}]}, "structure": {"cell": {"a": 3.969, "b": 21.925, "c": 6.336}, "sites": [["Al", "4a", 0, 0.1111, 0], ["Sb", "4a", 0, 0.3423, 0.0627], ["Se", "4a", 0, 0.0859, 0.3596], ["Se", "4a", 0, 0.2091, 0.8424], ["Se", "4a", 0, 0.4365, 0.3355]], "relaxed_in": "r²SCAN+rVV10", "starting_structure": "a calculated one from the Alexandria database"}, "ground_state": {"method": "r²SCAN+rVV10", "program": "dft", "energy_above_hull_meV_per_atom": 32, "magnetic_order": "none"}, "notes_on_the_results": {"notes": ["The field's first k-mesh was too coarse, so HSE06's response is from a finer one.", "Light that passes straight through the layers has indices of 2.822 and 3.139, which differ by 0.317.", "The remaining notes are on the crystal's structure and ground state.", "In a separate calculation of its elastic constants at 0 K, a strain lowered the structure's energy, so it came out mechanically unstable. These values are for it undistorted."]}, "run_times": {"this_property": ["HSE06 single point (10 atoms, 20 k-points): 16 s on 16 vCPUs (AMD EPYC).", "HSE06 DFPT permittivity and Born charges with their ground state (10 atoms, 20 k-points): 13 min on 16 vCPUs (AMD EPYC).", "r²SCAN DFPT permittivity and Born charges with their ground state (10 atoms, 20 k-points): 1.9 min on 4 vCPUs (AMD EPYC).", "r²SCAN DFPT permittivity and Born charges with their ground state (10 atoms, 60 k-points, further k-points of its own for the field's response): 74 s on 4 vCPUs (AMD EPYC 9R45).", "HSE06 DFPT permittivity and Born charges with their ground state (10 atoms, 100 k-points, further k-points of its own for the field's response): 2.7 min on 32 vCPUs (AMD EPYC).", "Together these used 5.1 vCPU-hours."]}}